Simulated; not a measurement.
{"property": "core-level binding energies and their shifts (XPS)", "surface": "bare Co(0001)", "species": "Br2 (bromine), after a reaction on the surface. It is split into 2 × Br (bonded to the surface's Co). Within the adsorbate 1 Br–Br bond opened.", "structure_from": "r²SCAN+rVV10 in our DFT code relaxed it, after a search with a learned potential. That search was for the whole adsorbate and met this product on the way, so other products may lie lower, and the barrier to it wasn't calculated. In that functional it lies at -5.01 eV from the clean slab and the free adsorbate.", "series": ["Core levels of the products of the adsorption of the halogens on bare Co(0001), changing the halogen", "Core levels of the products of the adsorption of Br2 on the close-packed faces of bare metals, changing the metal", "Core levels of the products of the adsorption of Br2 on the metals, nitrides and oxides that meet in selective deposition, changing the surface"], "slab": "The slab was cut from the bulk crystal, with 4 atomic layers. The lowest 2 are held at the bulk's places. Here its cell has 64 Co and 2 Br in all, on 0.84 nm², which makes 1.19 of the added species per nm².", "definition": "A binding energy is the energy that takes one electron out of that atom's core shell, with the other electrons relaxed and the nuclei held, as in the main line of an X-ray photoelectron spectrum (XPS). It counts from the Fermi level. For a shift from a gas, the clean face's work function is added. A shift is this line less the other, so that a positive one is a higher binding energy. Its initial-state part is the change in the depth of the shell's Kohn–Sham level without a hole, and its final-state part is the rest, which is negative where the hole is better screened. Satellites, multiplets and vibrations are left out.", "method": "Plane-wave PAW DFT in VASP 6.6.1, in r²SCAN, RPBE and PBEsol, all on that one structure, with a cutoff of 450 eV, real-space projectors, Gaussian smearing of 0.15 eV, a shifted 3×3 mesh, and the Coulomb kernel cut off across the vacuum. The PAW files are Co and Br_GW. Each energy is the difference of two self-consistent total energies, with and without the hole (ΔSCF). The hole is spherical and has no spin, and the rest of the core is frozen. The runs are spin-polarised, with a free moment. The electron goes to the Fermi level. Our own classical correction, for a charge and its mirror image with the calculated dipole, takes out the repulsion of the hole's periodic images. Charges are Bader's, from critic2, and count the hole's own. They're only a rough guide to a shift, since a hole makes its atom's basin swell, and the border between two atoms of one element moves easily. So a species' gain of Bader electrons overstates what the hole draws from the slab, most of all where its atom is bonded to the surface. A bond here is a distance within about 0.4 Å of the sum of two covalent radii.", "scale": "The calculation gives only differences, so each functional is made to match one measured line of each element, which no shift depends on: Br 3d5/2 at 77.36 eV in HBr gas (as given by Beach, 1985); Co 2p3/2 at 778.06 eV from the Fermi level in CoTe₂ (as given by Shelke et al., 2025).", "known_errors": "Our lab check was on faces of metals, clean and with atoms or small molecules. r²SCAN missed 19 measured shifts of the substrate's own top atoms by 0.07 eV on average, or 20% of their mean size (RPBE by 0.06 eV and PBEsol by 0.06 eV), and by 0.1 at most, and had the right sign in 15 of the 15 of 0.2 eV or more. It missed 34 binding energies by 0.20 eV on average, or 0.05% (RPBE by 0.26 eV and PBEsol by 0.27 eV), and by 0.7 at most. In a change of those from one species or surface to another it missed by 0.29 eV, or 23% of the changes' mean size. That met our own marks. The scale of Co is set in a metallic crystal, and carries over to other materials less well. On such scales r²SCAN's binding energies of gases were off from measurements by -0.1 to +0.1 eV for Sn, -1.2 to -0.3 eV for Ti, -1.1 to -0.3 eV for Cr, +0.3 to +0.4 eV for Fe and +0.2 to +0.9 eV for Co (at most 0.3%), and no other element was tested. A distance between such a line and another element's has that error too, and shifts between like compounds should be surer. On the molecules by which we chose the PAW files, r²SCAN's shifts differed on average from those of all-electron PySCF, whose whole core relaxes, by 0.08 eV for Br (3%; 4 molecules; 0.01 eV in the final-state part alone) and 0.04 eV for Co (5%; 2 molecules; 0.17 eV in the final-state part alone). In tests on Al, Cu or Ru, a line moved by 0.02 eV on average and 0.07 at most with the holes twice as far apart, at the same coverage (6 holes, in PBEsol); by 0.01 eV on average and 0.02 at most with a finer k-mesh (6 holes, in PBEsol); by 0.04 eV on average and 0.14 at most with a cutoff of 600 eV and exact projectors (6 holes, in r²SCAN). At the top of a tall species the holes' distance moved one by 0.11 eV. No thicker slab of a metal was tested. No shift of a surface species from a free molecule was checked against measurements, and such a one also has the error of the face's vacuum level. The lines are for this coverage, and include the field of the species in the other cells. In three PBEsol tests outside metals, a quarter of the coverage moved a line by 0.14 to 0.37 eV, or 14 to 27% of the species' change to the vacuum level. A line also depends on its structure: bonds 0.02 Å shorter moved one molecule's Hf 4f by 0.22 eV.", "substrate": {"about": "Its own lines are of a hole in a supercell of 36 atoms of the bulk crystal, at the slab's calculated lattice. The scales' crystals have lattices of their own, so even a pure metal's line can differ a little from the one that sets its scale.", "binding_energy_eV": {"Co 2p3/2": {"r²SCAN": 778.42, "RPBE": 778.29, "PBEsol": 778.35}}, "clean_face's_work_function_eV": {"r²SCAN": 5.01, "RPBE": 4.78, "PBEsol": 5.1}, "work_function_with_the_species_in_r²SCAN_eV": 4.86}, "lines": [{"line": "Br 3d5/2", "atom": "Br1", "which_is": "Br, bonded to 3 Co of the surface", "atoms_like_it_with_itself": 2, "bond_lengths_ang": {"surface Co": [2.47, 2.47, 2.47]}, "height_over_the_clean_face's_outermost_heavy_atom_ang": 2.0, "binding_energy_eV": {"r²SCAN": 69.03, "RPBE": 69.12, "PBEsol": 69.09}, "shifts": [{"from": "free Br2's Br bonded to Br", "eV": {"r²SCAN": -3.43, "RPBE": -3.49, "PBEsol": -3.27}, "initial-state_part_in_r²SCAN_eV": -0.2, "final-state_part_in_r²SCAN_eV": -3.23}], "in_r²SCAN": {"bader_charge_without_and_with_the_hole_e": [-0.44, 0.01], "species'_gain_of_bader_electrons_with_the_hole": 0.58, "correction_for_the_hole's_images_already_included_eV": -0.01}}, {"line": "Co 2p3/2", "atom": "Co2", "which_is": "surface Co bonded to 9 Co, and to Br of the species", "atoms_like_it_with_itself": 6, "bond_lengths_ang": {"Co": "2.42 to 2.55", "species Br": [2.47]}, "height_over_the_clean_face's_outermost_heavy_atom_ang": 0.1, "doubt": "The atom has a moment, so its measured line is split by the hole's spin, and this is only about the mean of those parts.", "binding_energy_eV": {"r²SCAN": 778.26, "RPBE": 778.09, "PBEsol": 778.14}, "shifts": [{"from": "the substrate's own line", "eV": {"r²SCAN": -0.15, "RPBE": -0.2, "PBEsol": -0.21}, "initial-state_part_in_r²SCAN_eV": -0.19, "final-state_part_in_r²SCAN_eV": 0.04}], "in_r²SCAN": {"bader_charge_without_and_with_the_hole_e": [0.09, -0.03], "moment_without_and_with_the_hole_muB": [1.83, 0.52], "correction_for_the_hole's_images_already_included_eV": 0.0}}], "agreement_of_the_functionals": {"shifts_whose_sign_they_agree_on": 2, "shifts_whose_sign_they_disagree_on": 0, "their_mean_span": "0.14 eV, or 8% of the shifts' mean size"}, "clean_face's_top_atoms'_binding_energies_in_r²SCAN_eV": ["Co bonded to 9 Co, 0.0 Å deep: 778.28", "Co bonded to 12 Co, 1.9 Å deep: 778.47"], "structure": {"about": "In Å, with z along the outward normal. The atoms with lines are numbered, and the rest of the species and the slab's nearest atoms follow.", "cell_ang": [[9.853, 0.0, 0.0], [-4.927, 8.533, 0.0], [0.0, 0.0, 19.0]], "atoms": ["Br1 0.00 0.00 0.00", "Co2 -1.26 3.54 -1.99", "Br 0.02 4.26 -0.01", "Co -2.45 4.26 -3.98", "Co -1.22 2.14 -3.96", "Co 0.01 4.27 -3.93", "Co -3.68 3.55 -2.06", "Co -2.47 1.43 -2.07", "Co 0.01 1.44 -2.01", "Co 1.29 3.54 -1.99", "Co 0.01 5.73 -1.99", "Co -1.26 -0.73 -1.99", "Co -2.46 5.69 -2.07", "Co 1.29 -0.73 -1.98", "Co -3.69 2.13 -3.98", "Co -1.22 6.39 -3.97", "Co 1.23 2.14 -3.96", "Co -2.44 -2.84 -2.07", "Co 2.50 1.42 -2.07", "Co -4.91 5.66 -2.06"]}, "run_times": ["the ground state of a slab in VASP, in PBEsol and then RPBE and then r²SCAN (66 atoms): 3,995 s on 16 vCPUs (Intel Xeon).", "a core hole of a slab in VASP, in PBEsol and then RPBE and then r²SCAN, 2 runs (66 atoms): 4,281 to 5,912 s each on 16 vCPUs (AMD EPYC)."]}